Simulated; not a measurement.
{"material": "amorphous Al₀.₇Ge₀.₃O₁.₆₅ on Ge", "family": "amorphous insulators on silicon, germanium and other cubic channels", "design": {"channel": "Ge", "host": "Al", "guest": "Ge", "share": 0.3, "nitrogen": 0}, "what": "band alignment of amorphous Al₀.₇Ge₀.₃O₁.₆₅ and Ge(001), as the mean of 10 stacks", "method": "A stack is periodic, with two abrupt interfaces on Ge(001), and has no native oxide, interlayer or hydrogen. No fixed charge is added. The insulator has just enough extra anions to take the electrons of the faces' cut bonds. The insulator was melted and quenched between the faces by the learned potential PET-MAD, with every mass set to 25 u, under restraints that keep the channel whole, its back bonds free of anions, the anions apart and the film unpolarised. Then r²SCAN relaxed it for up to about eight steps at one k-point, with the channel's inner planes held, and lined up the two sides by the potentials at their atoms. The insulator's edges are medians over 6 cells of the glass alone, which PET-MAD quenched and r²SCAN relaxed. They are from PBE0 with 1/ε∞ of exact exchange, in one snapshot of PET-MAD's zero-point and 300 K vibrations. The channel's edges are HSE06's at r²SCAN's lattice, with the valence edge raised as spin–orbit coupling raises r²SCAN's. The code is our DFT code, but for the channel's lattice and spin–orbit shift and the glass's ε∞, which are VASP's. VASP is version 6.6.1, in our patched build r9 for the channel, and our patched build r10 for the permittivity. Stacks and cells of the glass are tested by their structures, with limits of our own, and those that fail are left out of the means. A stack fails if no chain of bonds leads through its insulator, if it holds a molecule of N₂, or if it partly crystallised. A cell of the glass fails for either of the last two reasons, and also counts as partly crystallised if neighbouring cations' bond-order vectors q₆ overlap by over 0.5 on average. One with a bond between two anions is also run in r²SCAN on 2×2×2 k-points, and fails unless it has a gap of at least 0.5 eV there. Any that fail several tests are counted under only one. The method's own check against measurements was made without these tests. PET-MAD gives forces in two ways, as the gradient of its energy and by a quicker direct prediction, which needn't agree with it. The glass alone was quenched with the gradient. The stacks, and the glasses in the method's own check against measurements, were quenched with the direct forces. On average, the middles of the stacks' films are 96% as dense as the glass. In 5 of the 10 stacks that count, a cation is bonded to only a few of the film's anions, all on one side, and so may be reduced. In 7 of the 10 stacks that count, the potential bends inside the channel as if that had lost electrons to the film. The optical permittivity is from r²SCAN in VASP.", "check_against_measurements": {"summary": "This method failed its check, against internal photoemission from one group on 12 channels and photoemission from seven groups on silicon. Between channels, a change in the insulator's conduction edge over the channel's valence edge was 0.68 eV off (root mean square), where 0.5 was allowed and predicting no change gives 0.70. A change of insulator was 0.69 eV off for electrons, against 0.64, and 0.87 for holes, against 0.92. Without silica, both were about twice as far off as predicting no change. Against internal photoemission, the conduction edges of insulators other than silica lay 0.5 eV too low on silicon, on average, and 0.5 eV too high on germanium. Barriers for holes were 0.7 eV too high on average, and Al₂O₃'s and HfO₂'s on silicon 0.9 to 2.3 eV too high. Nine of the alloy channels weren't compared, SiGe among them. The channel's gap, which the barrier for electrons subtracts, is unchecked, as are the density, the permittivity and the bonds.", "properties": {}}, "caveats": ["The potential feels no long-range field, and it sets where the ions near the interface end up, and so the interface's dipole. Melting eight pairs again in r²SCAN moved their mean barriers by up to 0.7 eV, and the standard errors leave that out.", "A stack has a gap if r²SCAN gives it over 0.3 eV at its one k-point. The others are averaged in, and the mean is unsound if they are the majority.", "By our own rule, a cell is partly crystallised if its cations' strongest Bragg peak is over half a perfect crystal's. Glassy ones have 0.15 to 0.4 of it, and some lie between.", "The hybrid's gaps of these glasses can miss those of real films by about 2 eV either way. Silica's is 9.9 eV against a measured 8.9 (Afanas'ev and Stesmans, 2000)."], "percent_of_stacks_with_a_gap": 80.0, "channel_gap_ev": 0.618, "values": {"electron_barrier_ev": null, "hole_barrier_ev": null, "insulator_gap_ev": 6.715, "density_g_cm3": 3.229, "optical_permittivity": 2.636}, "standard_errors_of_sampling": {"electron_barrier_ev": null, "hole_barrier_ev": null, "insulator_gap_ev": 0.145, "density_g_cm3": 0.085, "optical_permittivity": 0.053}, "standard_deviation_between_stacks_ev": null, "with_the_glass_edges_from": {"r2scan": {"electron_barrier_ev": null, "hole_barrier_ev": null}, "hse06": {"electron_barrier_ev": null, "hole_barrier_ev": null}, "dielectric_dependent_pbe0_at_rest": {"electron_barrier_ev": null, "hole_barrier_ev": null}}, "tests_of_the_structures": {"stacks": {"calculated": 10, "passed": 10}, "cells_of_the_glass": {"calculated": 6, "passed": 6}}, "definitions": "The barrier for holes is the channel's valence edge less the insulator's, and that for electrons is the insulator's conduction edge less the channel's. By our own rule, the glass's valence edge passes over one filled level for every 20 anions, which in oxides usually puts it 0.2 to 0.7 eV under the highest, and with nitrogen can put it further. Its conduction edge passes over up to as many empty levels that are spread over fewer than ten atoms.", "notes_on_the_results": {"why_null": "Values of electron_barrier_ev, hole_barrier_ev and standard_deviation_between_stacks_ev that aren't known to be sound are left out."}, "run_times": ["r²SCAN and HSE06 on the channel's crystal in our DFT code (8 atoms): 44 s on 16 vCPUs (Intel Xeon).", "melt and quench of the insulator on the channel with PET-MAD, 10 runs (255 atoms): 673 to 1,696 s each on 16 vCPUs (AMD EPYC, Intel Xeon).", "r²SCAN relaxation of the stack in our DFT code, 10 runs (255 atoms): 208 to 568 s each on 16 vCPUs (AMD EPYC, Intel Xeon).", "melt, quench and vibrations of the glass with PET-MAD, on its energy's gradient, 6 runs (122 atoms): 2,805 to 4,140 s each on 4 vCPUs (AMD EPYC, Intel Xeon).", "r²SCAN relaxation of the glass in our DFT code, 6 runs (122 atoms): 153 to 290 s each on 16 vCPUs (AMD EPYC, Intel Xeon).", "levels of the glass in our DFT code, once with HSE06 and twice with dielectric-dependent PBE0, 6 runs (122 atoms): 245 to 768 s each on 16 vCPUs (AMD EPYC, Intel Xeon)."]}